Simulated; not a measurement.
{"material": "amorphous Hf₅₂Mg₄₈ oxide", "family": "amorphous high-κ oxides", "design": {"base": "Hf", "second": "Mg", "second_percent": 48, "third": null, "third_percent": 0, "fourth": null, "fourth_percent": 0, "nitrogen": 0}, "nominal_atomic_percent": {"Hf": 20.63, "Mg": 19.05, "O": 60.32}, "method": "One cell of this glass, which learned potentials quenched from the melt and DFT then relaxed. One cell's values scatter about the glass's. Springs kept the hot anions from pairing. So fast a quench leaves more disorder than a real glass has, and the composition may really crystallise or unmix. VASP then calculated the cells in r²SCAN+rVV10 at one k-point, without spin. A cell counts as relaxed if no force is over 0.15 eV/Å. A learned potential proposes how the ions follow a strain or a field, and directions in which it slides are pinned. That can leave one cell's modulus a fifth too high. The moduli are Voigt's averages, an upper bound. Neighbours are counted within 1.32 times the cation's usual distance to its three nearest anions, and their means are over the cations. The mean bond length averages each kind of bond's median. The formation energy is from the elements' crystals and molecules, whose runs had their own cutoff and k-meshes, with no correction. The electrons' responses are plain r²SCAN's. The spectrum is of independent electrons on a finer mesh, with the empty bands raised by HSE06's shift. Tauc's line is fitted where α is 30,000 to 200,000 per cm, and no gap is given where it ends well below the cells' lowest transitions. The index is at 633 nm, from ε∞ in a finite field, with that spectrum's dispersion.", "check_against_measurements": {"summary": "Against measurements on dense films and bulk glasses of oxides and oxynitrides, this method's mean error, and its root-mean-square error in a change, were: density 1% low and 5% (45 cases); Young's modulus 18% low and 21% (29 cases); index 1% high and 3% (34 cases); dielectric constant κ 3% low and 37% (76 cases); Tauc gap 13% low and 23% (31 cases, and 1 with no value). Over amorphous materials of all sorts, they were 1% high and 2% for 50 bond lengths, and 1% high and 13% for 53 coordination numbers. No formation energy or thermal conductivity was compared.", "properties": {"density": {"bar": "met", "least_change_taken_as_resolved": "12%"}, "Young's modulus": {"bar": "missed, with an error in a change of 21% (23% among films), against a bar of 11% and 64% for predicting no change", "least_change_taken_as_resolved": "26%"}, "refractive index": {"bar": "missed, with an error in a change of 4.1% among films, against a bar of 3.5% and 19% for predicting no change", "least_change_taken_as_resolved": "7%"}, "dielectric constant κ": {"bar": "missed, with an error in a change of 37% (45% among films), against a bar of 15% and 90% for predicting no change", "least_change_taken_as_resolved": "57%"}, "Tauc gap": {"bar": "missed, with an error in a change of 23%, against a bar of 9% and 39% for predicting no change", "least_change_taken_as_resolved": "26%"}, "mean bond length": {"bar": "missed, with an error in a change of 2.7% among films, against a bar of 2% and 22% for predicting no change", "least_change_taken_as_resolved": "4%"}, "mean coordination number": {"bar": "missed, with an error in a change of 13% (15% among films), against a bar of 10% and 69% for predicting no change", "least_change_taken_as_resolved": "17%"}}}, "atoms_in_the_cell": {"Hf": 21, "Mg": 19, "O": 61}, "density_g_per_cm3": 7.374, "youngs_modulus_gpa": 166.026, "mean_coordination": 5.775, "mean_bond_length_angstrom": 2.086, "formation_energy_ev_per_atom": -3.435, "static_dielectric_constant": 17.684, "refractive_index": 1.957, "tauc_gap_ev": 5.507, "bulk_modulus_gpa": 130.356, "shear_modulus_gpa": 64.465, "electronic_dielectric_constant": 3.732, "hse06_gap_between_levels_at_gamma_ev": 5.49, "failures": [], "structure_from_the_learned_potential": {"cubic_cell_side_angstrom": 10.549, "positions_angstrom": {"Hf": [[3.687, 1.525, 1.788], [3.5, 5.673, 7.314], [7.952, 9.635, 0.427], [8.619, 4.553, 3.334], [9.789, 1.334, 2.592], [6.309, 6.296, 1.764], [0.585, 4.005, 7.606], [1.385, 3.905, 2.101], [9.901, 9.929, 8.644], [10.125, 1.791, 5.568], [1.593, 9.119, 1.636], [4.931, 0.036, 5.334], [5.319, 2.694, 7.032], [0.776, 6.04, 4.417], [5.311, 0.325, 9.458], [4.78, 9.257, 2.277], [6.145, 7.992, 8.032], [3.712, 3.849, 10.173], [5.642, 6.311, 4.87], [8.329, 2.372, 8.474], [6.798, 1.978, 3.892]], "Mg": [[1.449, 6.103, 9.972], [7.801, 10.345, 5.964], [8.132, 4.747, 6.343], [9.6, 7.0, 1.45], [9.203, 6.902, 9.094], [8.726, 7.362, 5.977], [6.507, 3.175, 1.001], [10.431, 9.17, 4.304], [7.538, 8.923, 3.366], [3.999, 3.817, 4.049], [0.75, 7.124, 7.174], [0.618, 1.607, 10.364], [9.326, 4.181, 0.175], [2.84, 8.403, 5.026], [2.4, 0.641, 7.505], [2.4, 1.232, 4.663], [6.387, 5.001, 9.101], [3.319, 6.445, 2.134], [3.594, 7.83, 9.733]], "O": [[5.984, 10.275, 0.868], [5.391, 4.81, 0.398], [4.573, 4.071, 8.372], [3.366, 10.209, 0.947], [0.65, 0.364, 1.423], [10.008, 5.634, 7.748], [1.62, 5.296, 6.197], [8.649, 8.908, 4.91], [6.987, 6.583, 6.41], [2.928, 8.272, 3.003], [9.696, 8.235, 7.533], [2.182, 4.473, 8.802], [1.101, 0.184, 8.878], [7.014, 3.788, 7.551], [4.844, 2.122, 0.121], [2.33, 5.194, 3.502], [4.099, 1.346, 8.047], [9.377, 3.234, 6.74], [4.025, 7.118, 5.873], [9.586, 8.632, 10.242], [4.214, 2.044, 5.32], [2.997, 10.151, 5.893], [10.377, 2.884, 1.288], [10.297, 3.006, 9.159], [9.455, 5.67, 5.07], [7.686, 3.454, 9.995], [6.551, 1.449, 8.417], [6.108, 9.316, 6.393], [4.794, 6.569, 8.587], [2.013, 7.736, 0.376], [6.48, 1.337, 5.879], [7.651, 7.918, 1.564], [4.755, 7.544, 1.058], [0.559, 0.474, 4.206], [6.179, 10.482, 3.669], [8.6, 10.336, 2.186], [2.532, 2.6, 3.152], [2.352, 2.558, 0.564], [1.375, 2.139, 6.471], [4.689, 4.615, 5.817], [9.204, 0.618, 7.124], [7.063, 9.495, 9.102], [7.295, 3.775, 4.708], [4.903, 5.482, 3.081], [3.736, 0.184, 3.425], [10.438, 5.377, 2.622], [7.367, 6.194, 3.614], [8.95, 0.72, 9.9], [0.17, 8.112, 2.68], [2.544, 5.09, 0.852], [7.942, 5.074, 1.473], [4.535, 9.186, 8.771], [10.276, 3.084, 3.935], [8.594, 1.084, 4.437], [0.983, 7.831, 5.312], [10.165, 5.906, 10.481], [7.999, 2.614, 2.38], [7.314, 6.738, 9.147], [2.247, 7.044, 8.334], [5.631, 8.018, 3.643], [5.247, 2.606, 2.666]]}}, "structure_relaxed_by_dft": {"cubic_cell_side_angstrom": 10.531, "positions_angstrom": {"Hf": [[3.67, 1.509, 1.778], [3.483, 5.665, 7.293], [7.928, 9.619, 0.444], [8.598, 4.544, 3.326], [9.759, 1.336, 2.589], [6.292, 6.274, 1.741], [0.593, 4.007, 7.551], [1.368, 3.892, 2.094], [9.888, 9.908, 8.66], [10.12, 1.781, 5.551], [1.596, 9.093, 1.647], [4.936, 0.027, 5.348], [5.331, 2.71, 6.996], [0.749, 6.126, 4.317], [5.323, 0.33, 9.42], [4.777, 9.235, 2.286], [6.125, 7.966, 8.032], [3.7, 3.836, 10.148], [5.65, 6.283, 4.864], [8.335, 2.371, 8.443], [6.757, 1.988, 3.899]], "Mg": [[1.443, 6.078, 9.956], [7.802, 10.335, 5.966], [8.159, 4.763, 6.346], [9.589, 7.006, 1.41], [9.179, 6.878, 9.071], [8.72, 7.359, 5.981], [6.496, 3.164, 0.998], [10.413, 9.17, 4.311], [7.522, 8.897, 3.381], [3.98, 3.828, 4.024], [0.741, 7.085, 7.149], [0.605, 1.607, 10.349], [9.297, 4.165, 0.16], [2.838, 8.394, 5.05], [2.395, 0.648, 7.496], [2.424, 1.238, 4.654], [6.372, 4.978, 9.084], [3.31, 6.432, 2.131], [3.57, 7.821, 9.714]], "O": [[5.965, 10.271, 0.87], [5.372, 4.79, 0.392], [4.565, 4.048, 8.352], [3.334, 10.162, 0.97], [0.649, 0.351, 1.434], [9.935, 5.616, 7.691], [1.606, 5.339, 6.175], [8.64, 8.903, 4.918], [6.987, 6.573, 6.417], [2.925, 8.258, 3.019], [9.674, 8.222, 7.549], [2.173, 4.463, 8.771], [1.109, 0.185, 8.879], [7.023, 3.796, 7.532], [4.814, 2.094, 0.091], [2.306, 5.196, 3.49], [4.125, 1.321, 7.971], [9.37, 3.23, 6.7], [4.046, 7.119, 5.881], [9.578, 8.603, 10.267], [4.267, 2.061, 5.261], [2.992, 10.159, 5.884], [10.342, 2.873, 1.275], [10.283, 3.007, 9.125], [9.453, 5.685, 5.027], [7.663, 3.431, 9.973], [6.563, 1.452, 8.394], [6.119, 9.292, 6.403], [4.769, 6.546, 8.583], [1.999, 7.701, 0.395], [6.491, 1.323, 5.882], [7.628, 7.901, 1.566], [4.739, 7.528, 1.062], [0.569, 0.474, 4.199], [6.175, 10.467, 3.673], [8.598, 10.289, 2.209], [2.524, 2.593, 3.143], [2.332, 2.551, 0.561], [1.39, 2.163, 6.459], [4.674, 4.608, 5.808], [9.22, 0.617, 7.123], [7.066, 9.483, 9.084], [7.253, 3.799, 4.708], [4.892, 5.472, 3.077], [3.737, 0.183, 3.423], [10.399, 5.364, 2.572], [7.352, 6.204, 3.594], [8.947, 0.715, 9.911], [0.21, 8.003, 2.753], [2.54, 5.076, 0.847], [7.906, 5.031, 1.466], [4.532, 9.167, 8.766], [10.258, 3.078, 3.909], [8.573, 1.103, 4.438], [0.979, 7.866, 5.337], [10.143, 5.879, 10.442], [7.974, 2.597, 2.388], [7.284, 6.726, 9.18], [2.226, 7.034, 8.331], [5.608, 8.015, 3.672], [5.23, 2.602, 2.63]]}}, "run_times": ["melt and quench on the learned potential PET-MAD-S 1.6 (with VASP's single points, to correct its pressure), 6 runs (98 to 101 atoms): 4,007 to 8,327 s each on 4 vCPUs (AMD EPYC, Intel Xeon).", "r²SCAN+rVV10 relaxation in VASP, 6 runs (98 to 101 atoms): 241 to 572 s each on 16 vCPUs (AMD EPYC, Intel Xeon).", "r²SCAN response to a field in VASP, 4 runs (98 to 101 atoms): 977 to 1,657 s each on 16 vCPUs (AMD EPYC).", "r²SCAN+rVV10 force constants in VASP, 4 runs (98 to 101 atoms): 519 to 1,097 s each on 16 vCPUs (AMD EPYC, Intel Xeon).", "r²SCAN+rVV10 elastic constants in VASP, 6 runs (98 to 101 atoms): 598 to 2,089 s each on 16 vCPUs (AMD EPYC, Intel Xeon).", "HSE06 levels in VASP, 4 runs (98 to 101 atoms): 117 to 232 s each on 16 vCPUs (AMD EPYC, Intel Xeon).", "r²SCAN optical spectrum in VASP, 4 runs (98 to 101 atoms): 439 to 1,032 s each on 16 vCPUs (AMD EPYC)."]}